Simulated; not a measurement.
{"material": "amorphous SiO₂/largely crystalline HfO₂ with an oxide layer of 75% Mo and 25% Ta", "family": "dipole layers between amorphous silica and largely crystalline hafnia", "design": {"dopant": "Ta", "codopant": "Mo", "share": 75}, "added_cations_1e14_per_cm2": {"Mo": 5.44, "Ta": 1.81}, "method": "Learned potentials made this structure. NEP89 quenched the two films, and PET-MAD relaxed them, and then, with every mass set to 25 u, melted the middle of the stack at 5000 K, held it at 3200 K for 4.5 ps, cooled it to 1400 K in 9 ps and then to 100 K, and relaxed it. r²SCAN at 500 eV (PAW, Γ point, dipole correction) then relaxed it for up to 12 steps, towards 0.12 eV/Å. Atoms tagged 0 stayed where the potentials put them, and those tagged 2 moved as one body. The undoped stacks' and crystalline oxides' values were calculated beforehand in the DFT code, with the same PAW files. A threshold shift is the vacuum step of a blank, which is the same stack with a layer of HfO₂, less this stack's.", "check_against_measurements": "This method missed its check: for six elements, differences between mean shifts were 0.32 V off, where 0.25 was allowed and predicting no change gives 0.44. That supports a large change's direction, and not its size. The other quantities are unchecked. No measured shift was compared for Mo.", "limits": "There is no silicon channel, gate metal or fixed charge, and the layer was put at the interface by hand. The potentials have no explicit long-range electrostatics. PET-MAD's energies favour large dipoles more than r²SCAN's do, so it probably exaggerates differences between layers. The slab's free faces can set its gap. The melt's height is fixed by an assumed volume for each oxide, which the added thickness mostly repeats.", "note": "This is one small glass. Its step scatters from glass to glass by 0.6 to 1.2 V, depending on the layer, so only the mean of many is a prediction. A state's shares are as the DFT code divides it among the atoms, and another division would give other shares.", "zero_of_the_shifts": "The blank only adds HfO₂ to HfO₂, which should shift nothing, yet its vacuum step lies 0.26 ± 0.05 V from that of the stack with no layer, for an unknown cause. So the zero of these shifts is unsure by about that much, and those from the blank were mostly more negative than the measured ones.", "threshold_shift_of_all_cells_V": {"mean": -0.42, "standard_error": 0.08, "cells": 127, "mean_from_the_stack_with_no_layer": -0.156}, "r2SCAN": {"vacuum_step_hafnia_less_silica_eV": -0.27, "slab_gap_eV": 1.512, "highest_filled_state_shares": {"Si": 0.0, "O": 0.96, "Hf": 0.04, "Mo": 0.0, "Ta": 0.0}, "lowest_empty_state_shares": {"Si": 0.01, "O": 0.36, "Hf": 0.02, "Mo": 0.6, "Ta": 0.02}, "threshold_shift_V": -1.258, "largest_force_left_eV_per_angstrom": 0.11, "dopants": {"Mo": {"effective_coordination_number": 4.04, "oxygen_bond_angstrom": 1.789, "share_of_its_oxygens_on_Si": 0.17, "share_of_its_oxygens_on_Hf": 0.46}, "Ta": {"effective_coordination_number": 5.06, "oxygen_bond_angstrom": 1.944, "share_of_its_oxygens_on_Si": 0.18, "share_of_its_oxygens_on_Hf": 0.64}}, "Si_O_Si_bridges": 44, "oxygens_on_one_Si": 8, "O_O_bonds": 0}, "structure_from_the_learned_potentials": {"cell_angstrom": [10.5, 10.5, 31.0], "elements": "Si O O O O O O O O O Si O Si O O Si Si Si O O O O Si O O O O O Si O O Si O O O Si Si O O O O O O O O Si O Si O O Si Si Si O Si Si Si Si O O Si O O Si O O O Si O O Si O O O Hf Hf Hf O O Hf Hf O O O O Hf O O O Hf O O Hf O O O Hf O O Hf Hf Hf O Hf O O O O Hf O Hf O O O Hf Hf O O O O Hf O Hf O Hf O O O O Hf O O O O O O O Hf O O O O Hf Hf Mo O O O O O O Mo O Ta Mo O Mo O O O O O Mo O O O O O O O O Mo Ta O O", "tags": "1011111110001011000010010010010011111100010010001011111110001100110001112112111111112222111212121212212112212222211121222121221212221121112112221111111111111111111111111111111", "positions_angstrom": [[6.826, 4.129, 12.362], [1.604, 3.578, 8.819], [9.021, 1.642, 9.811], [1.166, 1.421, 10.393], [7.783, 5.256, 11.732], [8.137, 9.67, 10.0], [7.198, 0.179, 12.222], [5.661, 3.658, 11.317], [5.555, 9.407, 10.702], [5.848, 6.997, 9.182], [1.526, 3.075, 7.286], [8.261, 9.441, 5.554], [8.173, 1.257, 12.923], [1.726, 1.472, 7.22], [9.847, 6.875, 12.01], [0.807, 7.448, 11.716], [8.939, 3.014, 6.201], [4.393, 4.19, 7.228], [9.164, 0.213, 7.678], [5.529, 4.785, 6.169], [4.539, 1.334, 10.539], [5.599, 0.946, 6.383], [9.341, 0.075, 6.06], [2.359, 7.966, 15.268], [7.541, 5.536, 7.739], [2.897, 3.779, 6.622], [0.972, 6.681, 19.057], [0.413, 10.182, 5.798], [8.28, 0.438, 8.998], [1.909, 6.316, 11.971], [4.138, 5.215, 8.46], [7.196, 8.347, 6.187], [0.171, 3.451, 11.067], [7.442, 7.982, 11.901], [0.917, 8.111, 10.254], [10.165, 1.868, 10.924], [2.126, 8.727, 9.357], [3.595, 4.906, 13.425], [1.435, 9.415, 8.038], [3.192, 10.084, 6.15], [8.231, 4.339, 5.497], [9.669, 1.184, 12.287], [5.116, 2.912, 7.923], [6.744, 0.899, 8.713], [8.488, 6.792, 9.819], [7.1, 5.345, 6.179], [7.702, 2.66, 7.224], [7.386, 6.855, 8.683], [2.951, 9.737, 10.33], [7.171, 6.848, 5.499], [1.588, 3.028, 10.318], [4.338, 6.477, 9.436], [4.376, 2.675, 11.416], [7.641, 2.783, 12.736], [4.425, 10.313, 9.991], [8.365, 6.72, 11.42], [7.082, 9.418, 11.223], [1.708, 10.411, 6.782], [7.702, 8.119, 7.716], [9.097, 1.572, 5.409], [3.996, 7.956, 14.815], [3.924, 7.537, 13.236], [4.488, 10.1, 8.379], [6.295, 1.896, 7.521], [3.18, 7.532, 8.993], [4.2, 2.354, 13.01], [5.653, 8.899, 6.204], [4.717, 10.113, 6.77], [10.487, 3.394, 6.712], [2.999, 3.413, 10.975], [3.463, 6.193, 12.425], [4.274, 6.132, 11.023], [4.651, 5.947, 25.591], [0.589, 6.012, 21.827], [8.449, 5.222, 18.358], [6.09, 9.45, 24.064], [6.929, 4.168, 21.313], [0.456, 5.489, 14.366], [7.644, 9.364, 16.44], [7.749, 0.692, 21.536], [0.749, 7.857, 20.861], [0.856, 0.019, 14.771], [6.17, 2.266, 21.912], [9.782, 5.457, 16.778], [2.21, 5.949, 25.54], [0.84, 2.449, 24.059], [9.902, 9.448, 25.591], [4.975, 0.7, 23.773], [0.757, 2.498, 21.909], [9.171, 2.042, 19.265], [9.304, 7.983, 20.84], [10.224, 7.699, 23.776], [4.437, 0.28, 16.678], [4.976, 7.698, 23.778], [7.103, 3.605, 15.709], [10.226, 4.2, 23.775], [5.854, 3.22, 17.582], [2.21, 2.449, 25.532], [7.156, 1.216, 19.721], [8.756, 4.197, 25.168], [6.093, 2.448, 24.069], [4.923, 1.718, 20.215], [9.902, 5.948, 25.591], [7.476, 7.53, 21.385], [7.929, 3.171, 18.029], [4.976, 4.197, 23.777], [2.251, 0.696, 23.577], [6.227, 4.904, 13.664], [0.841, 5.95, 24.065], [2.21, 9.452, 25.537], [3.504, 4.196, 25.165], [7.461, 2.451, 25.547], [7.504, 4.194, 23.584], [4.37, 9.036, 17.916], [0.098, 4.193, 21.162], [8.167, 1.892, 16.086], [7.503, 0.704, 23.584], [3.897, 1.745, 15.401], [7.502, 7.698, 23.583], [4.651, 9.448, 25.588], [3.504, 0.697, 25.162], [8.059, 5.594, 20.272], [6.09, 5.947, 24.067], [3.679, 5.976, 18.591], [3.505, 7.697, 25.166], [7.46, 9.452, 25.537], [4.462, 1.828, 18.256], [2.254, 4.2, 23.578], [6.885, 9.429, 21.834], [8.755, 7.698, 25.167], [9.904, 2.447, 25.588], [10.224, 0.698, 23.773], [1.056, 9.505, 19.409], [4.527, 9.426, 15.184], [4.651, 2.446, 25.591], [9.548, 0.63, 20.769], [1.991, 4.281, 20.104], [1.3, 0.766, 21.023], [7.461, 5.95, 25.54], [10.014, 4.029, 19.2], [6.284, 5.936, 22.0], [2.253, 7.698, 23.582], [0.84, 9.449, 24.063], [8.756, 0.698, 25.167], [2.099, 5.353, 18.695], [8.276, 0.867, 14.461], [4.889, 6.784, 15.503], [4.839, 10.116, 20.333], [6.02, 7.659, 19.902], [8.688, 3.127, 21.166], [1.033, 9.49, 21.96], [0.366, 4.486, 15.714], [5.734, 3.633, 19.701], [0.738, 10.478, 17.864], [8.693, 8.066, 16.41], [1.09, 8.63, 12.851], [0.83, 8.847, 14.644], [7.691, 6.732, 15.483], [9.667, 8.136, 14.648], [3.11, 1.485, 20.818], [3.058, 7.936, 20.427], [1.927, 3.319, 14.774], [3.635, 3.298, 14.542], [10.485, 8.941, 16.795], [4.617, 4.127, 15.968], [9.844, 3.064, 15.474], [9.447, 0.955, 17.469], [8.496, 7.321, 18.011], [1.775, 4.552, 17.065], [6.302, 1.324, 16.698], [2.373, 0.218, 17.099], [4.498, 8.551, 19.625], [6.28, 5.447, 15.5], [6.547, 5.286, 17.492], [0.743, 1.522, 19.11]]}, "structure_after_r2SCAN": {"cell_angstrom": [10.5, 10.5, 31.0], "elements": "Si O O O O O O O O O Si O Si O O Si Si Si O O O O Si O O O O O Si O O Si O O O Si Si O O O O O O O O Si O Si O O Si Si Si O Si Si Si Si O O Si O O Si O O O Si O O Si O O O Hf Hf Hf O O Hf Hf O O O O Hf O O O Hf O O Hf O O O Hf O O Hf Hf Hf O Hf O O O O Hf O Hf O O O Hf Hf O O O O Hf O Hf O Hf O O O O Hf O O O O O O O Hf O O O O Hf Hf Mo O O O O O O Mo O Ta Mo O Mo O O O O O Mo O O O O O O O O Mo Ta O O", "tags": "1011111110001011000010010010010011111100010010001011111110001100110001112112111111112222111212121212212112212222211121222121221212221121112112221111111111111111111111111111111", "positions_angstrom": [[6.766, 4.124, 12.418], [1.604, 3.578, 8.819], [9.006, 1.643, 9.82], [1.131, 1.42, 10.402], [7.665, 5.285, 11.763], [8.13, 9.668, 9.996], [7.176, 0.218, 12.191], [5.603, 3.622, 11.388], [5.536, 9.41, 10.705], [5.848, 6.997, 9.182], [1.526, 3.075, 7.286], [8.261, 9.441, 5.554], [8.138, 1.271, 12.947], [1.726, 1.472, 7.22], [9.806, 6.819, 12.003], [0.768, 7.397, 11.73], [8.939, 3.014, 6.201], [4.393, 4.19, 7.228], [9.164, 0.213, 7.678], [5.529, 4.785, 6.169], [4.511, 1.334, 10.527], [5.599, 0.946, 6.383], [9.341, 0.075, 6.06], [2.201, 7.799, 15.35], [7.541, 5.536, 7.739], [2.897, 3.779, 6.622], [0.796, 6.455, 19.167], [0.413, 10.182, 5.798], [8.28, 0.438, 8.998], [1.856, 6.248, 11.965], [4.138, 5.215, 8.46], [7.196, 8.347, 6.187], [0.142, 3.458, 11.059], [7.434, 8.01, 11.903], [0.91, 8.097, 10.281], [10.137, 1.877, 10.943], [2.109, 8.713, 9.367], [3.52, 4.801, 13.424], [1.435, 9.415, 8.038], [3.192, 10.084, 6.15], [8.231, 4.339, 5.497], [9.642, 1.211, 12.318], [5.116, 2.912, 7.923], [6.744, 0.899, 8.713], [8.467, 6.775, 9.833], [7.1, 5.345, 6.179], [7.702, 2.66, 7.224], [7.386, 6.855, 8.683], [2.93, 9.738, 10.326], [7.171, 6.848, 5.499], [1.557, 3.024, 10.318], [4.336, 6.467, 9.456], [4.322, 2.634, 11.462], [7.629, 2.804, 12.773], [4.406, 10.31, 9.991], [8.313, 6.716, 11.434], [7.066, 9.439, 11.217], [1.708, 10.411, 6.782], [7.702, 8.119, 7.716], [9.097, 1.572, 5.409], [3.836, 7.815, 14.903], [3.82, 7.429, 13.313], [4.488, 10.1, 8.379], [6.295, 1.896, 7.521], [3.176, 7.525, 9.013], [4.117, 2.252, 13.036], [5.653, 8.899, 6.204], [4.717, 10.113, 6.77], [10.487, 3.394, 6.712], [2.962, 3.392, 10.995], [3.403, 6.106, 12.446], [4.243, 6.112, 11.046], [4.388, 5.718, 25.697], [0.356, 5.795, 21.939], [8.281, 5.05, 18.468], [5.827, 9.222, 24.171], [6.721, 3.959, 21.427], [0.273, 5.37, 14.452], [7.564, 9.26, 16.527], [7.511, 0.47, 21.64], [0.52, 7.633, 20.967], [0.674, -0.152, 14.905], [5.924, 2.055, 22.001], [9.622, 5.321, 16.878], [1.946, 5.72, 25.646], [0.576, 2.221, 24.166], [9.639, 9.22, 25.697], [4.712, 0.471, 23.88], [0.535, 2.265, 22.025], [8.949, 1.848, 19.379], [9.088, 7.76, 20.927], [9.961, 7.471, 23.883], [4.236, 0.164, 16.742], [4.713, 7.47, 23.884], [6.965, 3.487, 15.798], [9.962, 3.971, 23.881], [5.675, 3.087, 17.682], [1.946, 2.221, 25.639], [6.964, 1.03, 19.813], [8.492, 3.969, 25.274], [5.83, 2.22, 24.176], [4.687, 1.552, 20.302], [9.639, 5.72, 25.697], [7.257, 7.307, 21.502], [7.739, 3.0, 18.12], [4.712, 3.969, 23.883], [1.988, 0.468, 23.684], [6.166, 4.841, 13.745], [0.577, 5.721, 24.171], [1.946, 9.224, 25.644], [3.24, 3.968, 25.272], [7.197, 2.223, 25.653], [7.24, 3.966, 23.69], [4.256, 8.944, 18.004], [-0.091, 3.969, 21.291], [7.98, 1.746, 16.167], [7.24, 0.476, 23.69], [3.671, 1.614, 15.42], [7.239, 7.47, 23.689], [4.387, 9.22, 25.695], [3.24, 0.469, 25.269], [7.831, 5.395, 20.364], [5.826, 5.719, 24.173], [3.49, 5.68, 18.722], [3.241, 7.469, 25.273], [7.197, 9.224, 25.644], [4.28, 1.685, 18.327], [1.99, 3.972, 23.685], [6.687, 9.197, 21.936], [8.491, 7.47, 25.273], [9.64, 2.219, 25.694], [9.961, 0.47, 23.879], [0.808, 9.304, 19.5], [4.344, 9.291, 15.278], [4.388, 2.218, 25.698], [9.316, 0.429, 20.886], [1.79, 4.046, 20.23], [1.062, 0.538, 21.156], [7.197, 5.721, 25.646], [9.814, 3.848, 19.318], [6.061, 5.717, 22.103], [1.989, 7.47, 23.689], [0.577, 9.22, 24.169], [8.492, 0.47, 25.274], [1.898, 5.103, 18.812], [8.173, 0.834, 14.476], [4.713, 6.643, 15.606], [4.713, 9.973, 20.48], [5.818, 7.477, 20.002], [8.487, 2.941, 21.275], [0.784, 9.255, 22.063], [0.2, 4.355, 15.797], [5.542, 3.452, 19.789], [0.544, 10.323, 17.98], [8.57, 7.92, 16.533], [1.002, 8.537, 12.914], [0.678, 8.679, 14.71], [7.531, 6.62, 15.592], [9.547, 7.923, 14.742], [2.872, 1.251, 20.864], [2.885, 7.821, 20.452], [1.779, 3.267, 14.766], [3.491, 3.18, 14.566], [10.327, 8.757, 16.895], [4.471, 3.975, 15.992], [9.686, 2.928, 15.578], [9.256, 0.788, 17.556], [8.31, 7.166, 18.119], [1.581, 4.34, 17.151], [6.1, 1.205, 16.734], [2.191, 0.072, 17.236], [4.347, 8.438, 19.709], [6.135, 5.334, 15.598], [6.377, 5.14, 17.582], [0.514, 1.341, 19.243]]}, "run_times": ["melt and quench of 2 cells with the learned potential PET-MAD, 64 runs (175 atoms): 2,414 to 6,155 s each on 4 vCPUs (AMD EPYC, Intel Xeon).", "r²SCAN relaxation, 128 runs (175 atoms): 132 to 1,248 s each on 16 vCPUs (AMD EPYC, Intel Xeon).", "HSE06 single point, 4 runs (175 atoms): 655 to 1,782 s each on 16 vCPUs (AMD EPYC, Intel Xeon)."]}